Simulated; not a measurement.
{"material": "amorphous SiO₂/largely crystalline HfO₂ with an oxide layer of 75% Sc and 25% Zr", "family": "dipole layers between amorphous silica and largely crystalline hafnia", "design": {"dopant": "Sc", "codopant": "Zr", "share": 25}, "added_cations_1e14_per_cm2": {"Sc": 5.44, "Zr": 1.81}, "method": "Learned potentials made this structure. NEP89 quenched the two films, and PET-MAD relaxed them, and then, with every mass set to 25 u, melted the middle of the stack at 5000 K, held it at 3200 K for 4.5 ps, cooled it to 1400 K in 9 ps and then to 100 K, and relaxed it. r²SCAN at 500 eV (PAW, Γ point, dipole correction) then relaxed it for up to 12 steps, towards 0.12 eV/Å. Atoms tagged 0 stayed where the potentials put them, and those tagged 2 moved as one body. The undoped stacks' and crystalline oxides' values were calculated beforehand in the DFT code, with the same PAW files. A threshold shift is the vacuum step of a blank, which is the same stack with a layer of HfO₂, less this stack's.", "check_against_measurements": "This method missed its check: for six elements, differences between mean shifts were 0.32 V off, where 0.25 was allowed and predicting no change gives 0.44. That supports a large change's direction, and not its size. The other quantities are unchecked. Measured with Sc alone, in other stacks: −0.05 V for a whole film of its oxide, with fixed charge taken out (Adachi et al., ECS Transactions 11(4), 157, 2007). No measured shift was compared for Zr.", "limits": "There is no silicon channel, gate metal or fixed charge, and the layer was put at the interface by hand. The potentials have no explicit long-range electrostatics. PET-MAD's energies favour large dipoles more than r²SCAN's do, so it probably exaggerates differences between layers. The slab's free faces can set its gap. The melt's height is fixed by an assumed volume for each oxide, which the added thickness mostly repeats.", "note": "This is one small glass. Its step scatters from glass to glass by 0.6 to 1.2 V, depending on the layer, so only the mean of many is a prediction. A state's shares are as the DFT code divides it among the atoms, and another division would give other shares.", "zero_of_the_shifts": "The blank only adds HfO₂ to HfO₂, which should shift nothing, yet its vacuum step lies 0.26 ± 0.05 V from that of the stack with no layer, for an unknown cause. So the zero of these shifts is unsure by about that much, and those from the blank were mostly more negative than the measured ones. This layer's mean shift is negative from the blank and positive from the stack with no layer, so the calculation doesn't show which way it moves a threshold.", "threshold_shift_of_all_cells_V": {"mean": -0.124, "standard_error": 0.065, "cells": 127, "mean_from_the_stack_with_no_layer": 0.14}, "r2SCAN": {"vacuum_step_hafnia_less_silica_eV": -0.405, "slab_gap_eV": 4.239, "highest_filled_state_shares": {"O": 0.95, "Si": 0.0, "Hf": 0.04, "Zr": 0.0, "Sc": 0.0}, "lowest_empty_state_shares": {"O": 0.57, "Si": 0.38, "Hf": 0.0, "Zr": 0.0, "Sc": 0.04}, "threshold_shift_V": -1.184, "largest_force_left_eV_per_angstrom": 0.048, "dopants": {"Sc": {"effective_coordination_number": 4.88, "oxygen_bond_angstrom": 2.064, "share_of_its_oxygens_on_Si": 0.52, "share_of_its_oxygens_on_Hf": 0.48}, "Zr": {"effective_coordination_number": 4.19, "oxygen_bond_angstrom": 2.022, "share_of_its_oxygens_on_Si": 0.22, "share_of_its_oxygens_on_Hf": 0.67}}, "Si_O_Si_bridges": 39, "oxygens_on_one_Si": 17, "O_O_bonds": 0}, "structure_from_the_learned_potentials": {"cell_angstrom": [10.5, 10.5, 29.0], "elements": "O Si O O Si O O O O O O O Si Si O O Si Si O O Si O O O O O O Si Si O Si Si O Si Si Si O Si O O O Si Si O O O O O Si Si O O Si Si O O O O O O Si O O O O Si O O O O Si O O O O Hf O O Hf O O O O O O O Hf O O O O O O Hf O O O O Hf O O O Hf Hf O O Hf Hf O O O O O O O O Hf O Hf O Hf Hf O Hf O Hf O Hf O Hf Hf O Hf O O Hf O Hf Hf O O Hf O Hf O O Zr O O Sc Sc Sc Sc O O O Sc O O Sc O O O Zr O", "tags": "111010100010011100000100100111111011000101011111000100100001010010110010122222112211112221212122112212111122211111121222122221212111212122211211111111111111111111111", "positions_angstrom": [[3.47, 4.259, 10.777], [6.02, 4.922, 13.332], [10.375, 1.169, 10.527], [10.174, 3.996, 5.352], [4.76, 0.453, 11.07], [6.128, 1.006, 5.83], [3.493, 0.951, 11.89], [4.032, 7.667, 8.453], [0.287, 7.834, 7.668], [8.171, 8.088, 8.017], [6.875, 9.742, 14.158], [9.475, 1.37, 5.743], [5.433, 10.312, 6.724], [3.022, 3.648, 9.446], [9.614, 9.101, 9.996], [3.852, 7.964, 13.035], [9.619, 8.668, 8.417], [2.504, 10.096, 6.986], [2.319, 4.42, 5.73], [2.261, 8.677, 6.183], [0.765, 8.012, 6.123], [7.241, 7.044, 10.14], [1.303, 0.606, 6.613], [10.314, 9.224, 5.512], [2.759, 0.295, 14.954], [5.412, 8.695, 6.406], [7.575, 3.194, 5.654], [6.92, 3.154, 15.334], [7.186, 9.719, 12.592], [6.416, 6.105, 14.402], [7.589, 6.756, 11.699], [9.156, 0.101, 10.53], [10.235, 3.902, 9.91], [4.936, 7.294, 7.149], [0.178, 4.909, 18.839], [0.602, 2.624, 10.514], [6.409, 2.52, 7.956], [6.594, 1.3, 9.017], [6.242, 6.45, 7.596], [1.858, 2.568, 9.386], [8.523, 5.543, 8.576], [2.424, 7.655, 12.353], [10.264, 0.127, 6.397], [7.967, 0.922, 9.749], [1.219, 2.815, 11.986], [6.759, 5.402, 11.967], [9.09, 6.636, 12.299], [8.618, 10.247, 12.033], [9.132, 2.937, 6.06], [0.816, 5.0, 5.984], [6.099, 10.469, 8.207], [2.5, 7.954, 10.689], [6.217, 2.586, 6.331], [9.75, 4.507, 8.449], [0.881, 6.434, 18.658], [9.269, 3.171, 7.664], [0.504, 5.069, 7.582], [4.152, 6.164, 6.272], [0.719, 6.55, 5.42], [4.479, 9.58, 10.264], [3.755, 4.588, 6.503], [7.822, 1.804, 15.462], [2.544, 9.824, 8.578], [3.454, 4.271, 8.067], [1.866, 6.08, 12.644], [7.463, 6.754, 8.589], [6.054, 0.131, 11.955], [4.449, 4.891, 13.245], [3.888, 0.28, 6.583], [4.923, 3.544, 6.004], [3.346, 8.718, 9.526], [9.679, 10.195, 7.86], [9.156, 9.59, 17.651], [2.726, 2.574, 21.628], [0.001, 2.566, 21.823], [4.13, 7.815, 22.118], [2.759, 0.817, 23.579], [8.01, 0.817, 23.58], [0.024, 6.622, 13.695], [6.781, 8.056, 16.035], [10.494, 6.062, 21.827], [8.004, 4.316, 23.594], [10.491, 4.684, 14.473], [5.341, 0.747, 16.267], [1.453, 4.204, 19.593], [3.114, 1.004, 17.65], [9.377, 4.312, 22.119], [2.754, 4.314, 23.589], [0.32, 0.811, 23.638], [6.802, 4.371, 19.531], [2.718, 6.06, 21.631], [6.572, 9.669, 17.852], [7.968, 6.06, 21.633], [7.803, 6.165, 19.407], [7.977, 2.576, 21.633], [0.001, 9.56, 21.819], [3.342, 3.489, 17.567], [3.193, 7.862, 20.068], [1.468, 2.565, 23.211], [8.007, 7.813, 23.584], [1.19, 9.411, 18.096], [5.566, 7.82, 23.648], [5.478, 7.776, 17.582], [10.254, 0.812, 18.136], [8.943, 6.492, 17.748], [9.134, 0.64, 19.964], [4.13, 4.316, 22.118], [6.719, 2.568, 23.215], [5.247, 9.565, 21.826], [6.485, 5.935, 17.556], [6.599, 0.602, 19.859], [2.828, 2.816, 14.234], [5.73, 2.444, 18.5], [3.993, 4.301, 19.94], [0.265, 1.566, 16.338], [0.316, 7.814, 23.643], [5.203, 4.376, 18.056], [5.57, 0.816, 23.641], [9.382, 7.811, 22.115], [5.563, 4.316, 23.647], [7.876, 9.457, 19.506], [4.136, 0.818, 22.114], [2.755, 7.813, 23.586], [6.714, 6.065, 23.218], [5.252, 2.569, 21.826], [7.525, 2.4, 19.547], [5.244, 6.068, 21.832], [2.542, 9.772, 19.55], [2.725, 9.564, 21.63], [2.755, 5.998, 19.512], [10.381, 7.871, 17.266], [1.257, 1.157, 19.475], [1.467, 9.561, 23.211], [0.095, 4.288, 17.374], [7.977, 9.564, 21.631], [2.726, 2.557, 19.282], [0.313, 4.312, 23.645], [9.387, 0.812, 22.113], [6.717, 9.565, 23.213], [3.857, 0.836, 20.016], [6.52, 7.762, 19.46], [1.463, 6.06, 23.215], [9.089, 7.848, 20.013], [5.149, 0.535, 18.314], [5.512, 3.463, 16.108], [1.408, 7.983, 15.999], [2.736, 9.403, 16.34], [1.1, 8.321, 13.039], [8.01, 4.26, 15.888], [7.138, 10.396, 15.98], [7.823, 6.337, 15.969], [5.458, 7.938, 14.26], [3.726, 2.133, 15.979], [8.8, 2.261, 18.033], [3.992, 9.235, 18.186], [6.655, 3.484, 13.763], [2.723, 4.26, 12.733], [6.907, 8.103, 12.377], [9.538, 7.305, 15.346], [2.199, 1.244, 13.295], [5.343, 1.613, 10.046], [4.268, 8.201, 15.876], [4.07, 6.212, 18.054], [9.862, 3.32, 15.874], [9.405, 4.683, 19.829]]}, "structure_after_r2SCAN": {"cell_angstrom": [10.5, 10.5, 29.0], "elements": "O Si O O Si O O O O O O O Si Si O O Si Si O O Si O O O O O O Si Si O Si Si O Si Si Si O Si O O O Si Si O O O O O Si Si O O Si Si O O O O O O Si O O O O Si O O O O Si O O O O Hf O O Hf O O O O O O O Hf O O O O O O Hf O O O O Hf O O O Hf Hf O O Hf Hf O O O O O O O O Hf O Hf O Hf Hf O Hf O Hf O Hf O Hf Hf O Hf O O Hf O Hf Hf O O Hf O Hf O O Zr O O Sc Sc Sc Sc O O O Sc O O Sc O O O Zr O", "tags": "111010100010011100000100100111111011000101011111000100100001010010110010122222112211112221212122112212111122211111121222122221212111212122211211111111111111111111111", "positions_angstrom": [[3.292, 4.44, 10.776], [5.822, 5.188, 13.337], [10.387, 1.188, 10.498], [10.174, 3.996, 5.352], [4.713, 0.521, 11.026], [6.128, 1.006, 5.83], [3.43, 1.036, 11.802], [4.032, 7.667, 8.453], [0.287, 7.834, 7.668], [8.171, 8.088, 8.017], [6.844, 9.984, 14.122], [9.475, 1.37, 5.743], [5.433, 10.312, 6.724], [2.969, 3.728, 9.462], [9.614, 9.12, 9.994], [3.745, 8.235, 12.994], [9.619, 8.668, 8.417], [2.504, 10.096, 6.986], [2.319, 4.42, 5.73], [2.261, 8.677, 6.183], [0.765, 8.012, 6.123], [7.218, 7.117, 10.115], [1.303, 0.606, 6.613], [10.314, 9.224, 5.512], [2.678, 0.547, 14.908], [5.412, 8.695, 6.406], [7.575, 3.194, 5.654], [6.824, 3.46, 15.295], [7.147, 9.891, 12.568], [6.23, 6.385, 14.391], [7.482, 6.926, 11.7], [9.166, 0.126, 10.512], [10.218, 3.927, 9.909], [4.936, 7.294, 7.149], [0.059, 5.284, 18.749], [0.584, 2.652, 10.506], [6.409, 2.52, 7.956], [6.594, 1.3, 9.017], [6.242, 6.45, 7.596], [1.854, 2.598, 9.403], [8.523, 5.543, 8.576], [2.33, 7.876, 12.318], [10.264, 0.127, 6.397], [7.976, 0.937, 9.724], [1.138, 2.9, 11.989], [6.592, 5.621, 11.977], [8.974, 6.818, 12.313], [8.604, 10.338, 12.016], [9.132, 2.937, 6.06], [0.816, 5.0, 5.984], [6.099, 10.469, 8.207], [2.446, 8.036, 10.65], [6.217, 2.586, 6.331], [9.75, 4.507, 8.449], [0.76, 6.808, 18.582], [9.269, 3.171, 7.664], [0.504, 5.069, 7.582], [4.152, 6.164, 6.272], [0.719, 6.55, 5.42], [4.487, 9.612, 10.258], [3.755, 4.588, 6.503], [7.736, 2.119, 15.413], [2.544, 9.824, 8.578], [3.454, 4.271, 8.067], [1.753, 6.335, 12.646], [7.463, 6.754, 8.589], [6.022, 0.296, 11.92], [4.255, 5.175, 13.231], [3.888, 0.28, 6.583], [4.923, 3.544, 6.004], [3.358, 8.742, 9.518], [9.679, 10.195, 7.86], [9.016, 9.98, 17.529], [2.599, 2.965, 21.551], [-0.126, 2.956, 21.746], [4.004, 8.206, 22.041], [2.632, 1.208, 23.502], [7.883, 1.208, 23.502], [-0.065, 6.923, 13.675], [6.655, 8.384, 15.992], [10.367, 6.453, 21.75], [7.877, 4.707, 23.517], [10.49, 4.977, 14.393], [5.26, 1.09, 16.202], [1.334, 4.572, 19.487], [3.007, 1.344, 17.583], [9.25, 4.703, 22.041], [2.628, 4.705, 23.512], [0.193, 1.201, 23.561], [6.686, 4.736, 19.474], [2.591, 6.45, 21.554], [6.454, 10.013, 17.797], [7.841, 6.451, 21.556], [7.683, 6.528, 19.345], [7.85, 2.967, 21.556], [-0.126, 9.951, 21.742], [3.234, 3.847, 17.484], [3.063, 8.24, 19.989], [1.341, 2.956, 23.134], [7.88, 8.204, 23.507], [1.052, 9.761, 18.038], [5.439, 8.211, 23.571], [5.358, 8.122, 17.541], [10.126, 1.181, 18.061], [8.816, 6.861, 17.684], [9.018, 1.015, 19.884], [4.004, 4.707, 22.041], [6.592, 2.959, 23.138], [5.12, 9.956, 21.749], [6.376, 6.286, 17.507], [6.48, 0.963, 19.794], [2.761, 3.024, 14.158], [5.596, 2.807, 18.466], [3.864, 4.68, 19.866], [0.18, 1.93, 16.279], [0.189, 8.204, 23.566], [5.084, 4.738, 18.001], [5.443, 1.207, 23.564], [9.255, 8.202, 22.038], [5.436, 4.707, 23.57], [7.758, 9.83, 19.435], [4.009, 1.209, 22.037], [2.628, 8.204, 23.508], [6.587, 6.456, 23.141], [5.125, 2.96, 21.748], [7.401, 2.766, 19.481], [5.117, 6.459, 21.755], [2.42, 10.15, 19.478], [2.598, 9.954, 21.553], [2.628, 6.375, 19.442], [10.247, 8.234, 17.206], [1.139, 1.541, 19.374], [1.34, 9.951, 23.133], [-0.039, 4.682, 17.278], [7.85, 9.954, 21.554], [2.614, 2.927, 19.204], [0.186, 4.703, 23.567], [9.26, 1.203, 22.036], [6.59, 9.956, 23.135], [3.737, 1.207, 19.941], [6.409, 8.129, 19.409], [1.336, 6.451, 23.138], [8.987, 8.24, 19.926], [5.044, 0.895, 18.246], [5.443, 3.804, 16.097], [1.279, 8.301, 15.942], [2.619, 9.702, 16.31], [1.003, 8.597, 12.944], [7.926, 4.598, 15.754], [7.065, 10.702, 15.943], [7.698, 6.666, 15.915], [5.33, 8.233, 14.237], [3.634, 2.461, 15.929], [8.676, 2.635, 17.963], [3.881, 9.593, 18.133], [6.458, 3.74, 13.738], [2.542, 4.488, 12.745], [6.808, 8.298, 12.324], [9.41, 7.626, 15.282], [2.169, 1.42, 13.23], [5.305, 1.65, 9.981], [4.142, 8.492, 15.839], [3.956, 6.579, 18.002], [9.784, 3.662, 15.786], [9.295, 5.075, 19.752]]}, "run_times": ["melt and quench of 2 cells with the learned potential PET-MAD, 64 runs (165 atoms): 1,986 to 4,777 s each on 4 vCPUs (AMD EPYC, Intel Xeon).", "r²SCAN relaxation, 128 runs (165 atoms): 116 to 967 s each on 16 vCPUs (AMD EPYC, Intel Xeon).", "HSE06 single point, 4 runs (165 atoms): 430 to 681 s each on 16 vCPUs (AMD EPYC)."]}